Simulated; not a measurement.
{"compound": "Zn4(C2H7N2)4(Et)4", "formula": "C16H48N8Zn4", "g_per_mol": 614.1, "ligands_with_charges_guessed_from_their_bond_lengths": {"C2H7N2": "CN(C)[NH-], bound by 2 N to 3 metal atoms", "Et": "C[CH2-], bound by 1 C"}, "crystal": "The start is a measured structure (at 150 K, Carl Redshaw and Mark R.J Elsegood, 2006, doi:10.1039/b516431a; COD 7100742). As it's used here, it's in P2_1/c and is made of molecules, with 4 C16H48N8Zn4 in a primitive cell.", "method": "Plane-wave PAW DFT in VASP 6.6.1, at 520 eV, without spin–orbit coupling. rev-vdW-DF2 relaxed the crystal, with its cell and in its starting symmetry unless a mode at Γ proved clearly unstable, and the free molecule. r²SCAN-D4, r²SCAN+rVV10 and, in all but the dearest crystals, PBE0-D4 are single points on those structures. The compound is taken to stay this crystal and to evaporate whole: melting, other crystal forms, the loss of a ligand and decomposition weren't calculated, so a value doesn't show that it can be sublimed. Each molecule is in a cube that keeps it over 9 Å from its images, with a dipole correction. The crystal's k-mesh is 2×1×1 for its energies, in a primitive cell of 11.3×14.5×16.2 Å, and repeats over at least 10.5 Å for its relaxation. PBE0's exact exchange is cut off at 7 Å in both phases. No other size of molecule was tried in the vapour. Its vibrations weren't calculated, so it has no vapour pressure, and the crystal's stability is untested.", "known_errors": ["In a check against measurements, rev-vdW-DF2 met our marks for enthalpies and temperatures, but missed our mark for changes between like compounds. They're mostly halides, carbonyls, cyclopentadienyls and β-diketonates, with no amide or alkoxide. Some vibrations, single points and gases' shapes were redone after its first scores.", "On 69 measured crystals the enthalpy's mean error was 13% in rev-vdW-DF2, 13% in r²SCAN-D4, 19% in r²SCAN+rVV10 and 11% in PBE0-D4, with biases of +8%, +3%, +17% and +3%. Part of that is the measurements', as two of one compound differ by 13% on average, in the 39 that have several. In rev-vdW-DF2 the change between 92 like pairs was off by 14 kJ/mol (81% of its mean size), with the right sign in 40 of the 53 changes of 10 kJ/mol or more.", "On 29, the kelvins at which a measured pressure is reached were off by 8%, 12%, 8% and 12%, in that order of methods, and the pressures by a mean 1.0, 1.6, 1.0 and 1.7 powers of ten. For the 16 metal-organics, hypothetical packings included, log10 of the calculated pressure over the measured one averaged +1.2, +1.9, +0.1 and +2.4, and 9 M(acac)3's entropies of sublimation were 12 to 20% too high, which r²SCAN+rVV10's high enthalpies offset.", "Hypothetical packings were off by 24% in 25 enthalpies and 15% in 6 temperatures, in rev-vdW-DF2. The worst temperature, ZrBr4's, was off by -44%.", "A second DFT program, our DFT code, repeated 44 early crystals' static energies on the same structures. It differed by a mean 1.5% in r²SCAN+rVV10, but was always lower in rev-vdW-DF2: by 4 to 7% for compounds with carbon, and by up to 18% for halides.", "In small crystals, 680 eV (six tested) or finer grids (five) moved the static energies by 0.6% at most. Another 3 Å on the least vacuum and the mesh's least repeat (eleven) moved them by up to 0.3%, or 2% in SbI3. A larger cell for the vibrations moved six crystals' entropies by up to 1.6%, and their lowest optical modes by up to 7%, but in 39 whose first cell had forces of over 0.04 eV/Å it moved the entropy by up to 6%, and in 17 of those a low mode by 10 to 58%. ", "For a random 30 early molecules of over 35 atoms, a longer search of the gas's shapes, from another seed, gained at most 0.6 kJ/mol (0.3% of the static energy). "], "spin": {"net_unpaired_electrons": "0", "about": "No other spin of the crystal's own molecule was calculated. The monomer's spin was chosen separately."}, "sublimation": [{"change": "Zn4(C2H7N2)4(Et)4, crystal → Zn4(C2H7N2)4(Et)4, gas", "static_energy_kJ_per_mol": {"rev-vdW-DF2": 161.5, "r²SCAN-D4": 149.6, "r²SCAN+rVV10": 171.6, "PBE0-D4": 140.0, "range": "31.6 kJ/mol, 20% of their mean size"}, "enthalpy_at_298_K_kJ_per_mol_guessed_as_2RT_less": {"rev-vdW-DF2": 156.5, "r²SCAN-D4": 144.7, "r²SCAN+rVV10": 166.6, "PBE0-D4": 135.1, "range": "31.5 kJ/mol, 21% of their mean size"}}, {"change": "1/4 Zn4(C2H7N2)4(Et)4, crystal → ZnC4H12N2 (the monomer), gas", "static_energy_kJ_per_mol": {"rev-vdW-DF2": 154.8, "r²SCAN-D4": 174.0, "r²SCAN+rVV10": 184.1, "PBE0-D4": 164.1, "range": "29.3 kJ/mol, 17% of their mean size"}, "enthalpy_at_298_K_kJ_per_mol_guessed_as_2RT_less": {"rev-vdW-DF2": 149.9, "r²SCAN-D4": 169.0, "r²SCAN+rVV10": 179.1, "PBE0-D4": 159.2, "range": "29.2 kJ/mol, 18% of their mean size"}}], "parts_of_the_first_static_energy_kJ_per_mol": {"parting_the_rigid_molecules_in_rev-vdW-DF2": 169.5, "their_relaxing_in_the_gas_in_rev-vdW-DF2": -8.0, "the_D4_term_of_r²SCAN-D4": 94.8, "the_D4_term_of_PBE0-D4": 146.5}, "in_rev-vdW-DF2": {"mean_bonds_Å": {"measured": {"Zn–C": 2.011, "Zn–N": 2.104}, "relaxed_crystal": {"Zn–C": 2.004, "Zn–N": 2.12}, "gas": {"Zn–C": 1.997, "Zn–N": 2.128}}, "crystal": {"density_g_per_cm3": 1.562, "short_contacts_between_molecules_Å": {"H···H": 2.12, "C···H": 2.8, "C···C": 3.62}, "space_group": "P2_1/c", "hall_symbol": "-P 2ybc", "cell_Å_and_degrees": [11.323, 14.507, 17.85, 90.0, 117.026, 90.0], "fractional_sites": "Zn 0.8655 0.2891 0.4390; Zn 0.7240 0.1096 0.5246; Zn 0.6754 0.3360 0.5578; Zn 0.5353 0.2470 0.3675; N 0.9311 0.2578 0.5714; N 0.7236 0.4013 0.4150; N 0.7402 0.1038 0.4050; N 0.5200 0.2312 0.5255; N 0.8165 0.2325 0.5839; N 0.7153 0.1979 0.3730; N 0.5389 0.1695 0.4675; N 0.6187 0.3685 0.4343; C 0.0077 0.2804 0.3341; C 0.7751 0.9710 0.6619; C 0.7644 0.5035 0.6735; C 0.3524 0.1782 0.1950; C 0.0283 0.1815 0.5996; C 0.9972 0.3395 0.6229; C 0.6708 0.4168 0.3236; C 0.7783 0.4891 0.4582; C 0.8631 0.0675 0.4069; C 0.6305 0.0427 0.3500; C 0.5364 0.1815 0.6016; C 0.3876 0.2740 0.4847; C 0.0122 0.3272 0.4126; C 0.7822 0.9858 0.5788; C 0.6725 0.4190 0.6467; C 0.3763 0.2596 0.2548; H 0.0198 0.2049 0.3418; H 0.0854 0.3057 0.3177; H 0.9111 0.2923 0.2784; H 0.8422 0.0188 0.7112; H 0.8024 0.9003 0.6873; H 0.6743 0.9840 0.6550; H 0.7526 0.5476 0.7204; H 0.7466 0.5485 0.6195; H 0.8701 0.4834 0.7017; H 0.4431 0.1579 0.1904; H 0.2755 0.1913 0.1296; H 0.3204 0.1165 0.2172; H 0.0686 0.1712 0.6683; H 0.1108 0.1976 0.5850; H 0.9788 0.1177 0.5679; H 0.9259 0.3962 0.6075; H 0.0801 0.3606 0.6106; H 0.0361 0.3232 0.6906; H 0.6313 0.3520 0.2895; H 0.7509 0.4423 0.3101; H 0.5898 0.4683 0.3018; H 0.8089 0.4820 0.5257; H 0.7024 0.5442 0.4332; H 0.8643 0.5091 0.4487; H 0.8525 0.0603 0.3423; H 0.8850 0.9995 0.4376; H 0.9458 0.1148 0.4419; H 0.5369 0.0662 0.3482; H 0.6520 0.9719 0.3750; H 0.6202 0.0429 0.2853; H 0.4643 0.1241 0.5851; H 0.5208 0.2293 0.6441; H 0.6373 0.1527 0.6339; H 0.3757 0.3110 0.4279; H 0.3776 0.3229 0.5285; H 0.3083 0.2213 0.4660; H 0.0072 0.4029 0.4034; H 0.1098 0.3142 0.4671; H 0.7227 0.9322 0.5330; H 0.8854 0.9734 0.5898; H 0.6950 0.3754 0.7026; H 0.5685 0.4420 0.6250; H 0.2870 0.2705 0.2640; H 0.3874 0.3241 0.2252; H 0.8550 0.2203 0.6480; H 0.7063 0.1943 0.3126; H 0.4625 0.1220 0.4477; H 0.5480 0.4204 0.4149"}, "gas": {"Zn4(C2H7N2)4(Et)4": {"search": "The learned potential OrbMol-v2 relaxed 48 shaken starts, with any groups turned, and no other isomer tried. DFT relaxed the shape that it has in the crystal's start, and the potential's lowest. The second ended lower, by 0.7 kJ/mol.", "ligand_atoms_at_bonding_distance": "Zn has 1 C and 3 N (×4)", "dipole_D": 1.04, "structure_Å": "Zn 1.352 -0.761 1.558; Zn -1.372 -1.320 -0.961; Zn -1.175 1.749 0.523; Zn 1.215 0.692 -1.528; N -0.804 -0.881 1.962; N 1.701 1.408 1.288; N 0.712 -2.162 -0.982; N -1.598 1.510 -1.628; N -1.538 -0.281 0.854; N 1.551 -1.100 -0.447; N -0.804 0.356 -2.015; N 0.856 1.849 0.187; C 3.704 -2.203 2.653; C -4.030 -2.651 -0.789; C -3.708 2.587 1.843; C 3.838 0.415 -2.955; C -1.243 -2.277 2.159; C -1.073 -0.152 3.218; C 3.125 1.472 0.900; C 1.511 2.268 2.469; C 0.971 -3.433 -0.285; C 0.992 -2.365 -2.416; C -3.032 1.270 -1.853; C -1.177 2.703 -2.379; C 2.408 -1.494 3.080; C -2.643 -2.783 -1.438; C -2.356 3.128 1.353; C 2.540 1.237 -2.927; H 3.499 -3.055 1.983; H 4.282 -2.599 3.508; H 4.378 -1.526 2.100; H -3.966 -2.622 0.313; H -4.712 -3.482 -1.045; H -4.539 -1.721 -1.099; H -4.358 3.368 2.281; H -3.580 1.812 2.619; H -4.285 2.118 1.026; H 4.385 0.472 -1.996; H 4.548 0.744 -3.736; H 3.641 -0.655 -3.138; H -2.301 -2.297 2.490; H -0.617 -2.760 2.924; H -1.171 -2.825 1.213; H -0.847 0.911 3.083; H -0.449 -0.565 4.025; H -2.142 -0.248 3.494; H 3.302 0.839 0.021; H 3.748 1.123 1.737; H 3.407 2.513 0.642; H 0.444 2.340 2.708; H 1.886 3.291 2.262; H 2.060 1.849 3.326; H 2.002 -3.783 -0.495; H 0.255 -4.195 -0.627; H 0.872 -3.292 0.798; H 0.841 -1.425 -2.964; H 0.313 -3.134 -2.813; H 2.041 -2.692 -2.563; H -3.355 0.392 -1.276; H -3.236 1.079 -2.926; H -3.607 2.149 -1.524; H -0.104 2.877 -2.222; H -1.746 3.577 -2.027; H -1.354 2.566 -3.465; H 2.652 -0.675 3.784; H 1.785 -2.196 3.666; H -2.757 -2.833 -2.536; H -2.201 -3.757 -1.148; H -2.529 3.938 0.618; H -1.833 3.621 2.195; H 2.056 1.179 -3.921; H 2.790 2.306 -2.791; H -2.537 -0.342 1.127; H 2.531 -1.400 -0.613; H -0.934 0.241 -3.036; H 1.124 2.833 0.003"}, "ZnC4H12N2 (the monomer)": {"search": "The learned potential OrbMol-v2 relaxed 32 shaken starts, with its groups turned and its ligands swung about the metal. DFT relaxed the shape that it has in the crystal's start, and the potential's lowest. They ended within 0.3 kJ/mol.", "net_unpaired_electrons": 0, "ligand_atoms_at_bonding_distance": "Zn has 1 C and 1 N", "dipole_D": 0.54, "structure_Å": "Zn 0.018 0.510 -0.591; N 1.143 -0.280 0.608; N 0.601 -1.412 1.282; C 0.190 -1.080 2.640; C 1.567 -2.506 1.275; C -2.487 1.795 -1.396; C -1.162 1.233 -1.932; H 1.896 0.175 1.146; H 1.047 -0.714 3.254; H -0.234 -1.970 3.132; H -0.573 -0.290 2.608; H 1.834 -2.743 0.238; H 1.124 -3.396 1.749; H 2.499 -2.239 1.826; H -3.080 1.025 -0.878; H -3.115 2.194 -2.212; H -2.326 2.615 -0.680; H -0.605 2.015 -2.474; H -1.353 0.434 -2.669"}}}, "run_times": ["r²SCAN single point on a molecule, to choose its spin, in VASP (76 atoms): 95 s on 32 vCPUs (AMD EPYC).", "rev-vdW-DF2 relaxation of a crystal and its cell in VASP (304 atoms): 1,153 s on 32 vCPUs (Intel Xeon).", "single points on a crystal, up to r²SCAN+rVV10, in VASP (304 atoms): 1,124 s on 32 vCPUs (AMD EPYC).", "single points on a crystal, up to PBE0, in VASP (304 atoms): 8,423 s on 32 vCPUs (AMD EPYC).", "rev-vdW-DF2 single point on a molecule in its crystal's shape, in VASP (76 atoms): 181 s on 32 vCPUs (Intel Xeon).", "a search of a molecule's shapes, with the learned potential OrbMol-v2, 3 runs (19 to 76 atoms): 31 to 325 s each on 8 vCPUs (AMD EPYC).", "rev-vdW-DF2 relaxation of a molecule in VASP, 2 runs (76 atoms): 579 to 1,368 s each on 32 vCPUs (AMD EPYC, Intel Xeon).", "single points on a molecule, up to r²SCAN+rVV10, in VASP (76 atoms): 709 s on 32 vCPUs (AMD EPYC).", "single points on a molecule, up to PBE0, in VASP (76 atoms): 478 s on 32 vCPUs (AMD EPYC).", "r²SCAN single point on a molecule, to choose its spin, in VASP (19 atoms): 37 s on 16 vCPUs (AMD EPYC).", "rev-vdW-DF2 relaxation of a molecule in VASP, 2 runs (19 atoms): 337 to 615 s each on 16 vCPUs (AMD EPYC, Intel Xeon).", "single points on a molecule, up to r²SCAN+rVV10, in VASP (19 atoms): 194 s on 16 vCPUs (Intel Xeon).", "single points on a molecule, up to PBE0, in VASP (19 atoms): 72 s on 16 vCPUs (AMD EPYC)."]}